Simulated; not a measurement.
{"formula": "YPt2In7", "space_group": "I4/mmm", "property": "electric field gradients and quadrupole couplings", "method": {"name": "r²SCAN", "program": "dft", "known_error": "In our tests on 74 crystals, 83 quadrupole couplings of various elements lay typically 10% from the measured ones, and within 25% four times in five, though small ones can be far off."}, "notes": ["Spin–orbit coupling is left out, which can move the gradients at and beside Pt and In. In our tests it moved some heavy elements' by next to nothing, and Bi's in Bi₂Se₃ by over half."], "caution": "Some of these results are doubtful; see the notes after them.", "structure": {"cell": {"a": 4.492, "c": 23.023}, "sites": [["Y", "2a", 0, 0, 0], ["Pt", "4e", 0, 0, 0.3189], ["In", "2b", 0, 0, 0.5], ["In", "4d", 0, 0.5, 0.25], ["In", "8g", 0, 0.5, 0.1082]], "relaxed_in": "r²SCAN", "starting_structure": "a calculated one from the Alexandria database"}, "values": {"sites": null}, "ground_state": {"method": "r²SCAN", "program": "dft", "energy_above_hull_meV_per_atom": 59, "magnetic_order": "none"}, "notes_on_the_results": {"notes": ["The gradients are for atoms at rest. Vzz is the tensor's principal value of largest size, in 10²¹ V/m², and η its asymmetry. A site's number counts its element's sites in the structure's order. None is given as a value, since a gradient at Pt didn't settle.", "The gradient at Pt didn't settle, since its Vzz of about −0.05 changes by 0.08 on a coarser mesh of k-points.", "Vzz at other sites: Y −0.54, In1 +19.4, In2 +0.71, In3 +7.01.", "At another element's site that isn't called unsure, a coarser mesh of k-points may change the gradient by up to a quarter, or by 0.04 × 10²¹ V/m² where it is small.", "The remaining notes are on the crystal's structure and ground state.", "The crystal lies 59 meV per atom above another structure of this formula, one built by analogy with a form of CePt₂In₇, in space group I4/mmm too but with its atoms arranged differently."]}, "run_times": {"this_property": ["r²SCAN single point with electric field gradients (10 atoms, 1,944 k-points, 800 eV cutoff): 56 s on 16 vCPUs (AMD EPYC).", "r²SCAN single point with electric field gradients (10 atoms, 800 k-points, 800 eV cutoff): 81 s on 4 vCPUs (AMD EPYC).", "Together these used 20 vCPU-minutes."]}}